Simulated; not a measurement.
{"formula": "La2NiCu3Ge4", "space_group": "P-4m2", "property": "optical response and colour of a metal", "method": {"name": "r²SCAN", "program": "dft", "known_error": "In our tests on 21 metals, its reflectance near 633 nm missed the measured one by 4 percentage points in the median, but by 19 to 28 in copper, TiN and AuAl₂, and in an earlier test by 38 in VN."}, "notes": ["The spectrum is that of independent particles, without local fields or spin–orbit coupling. The free electrons' damping isn't calculated, but taken as 0.1 eV. The transitions between bands are smeared by 0.1 eV, and their lifetimes, which would smooth peaks and dips, are left out.", "A reflectance is a flat surface's at normal incidence, and the colour is that of its mirror reflection in daylight. They and ε are means over polarisations. The film is free-standing and has that mean ε, and the sunlight is AM1.5G. The sphere is far smaller than the wavelength, and a value for a range is a mean over photon energy.", "r²SCAN puts the filled d bands of Cu too high, so any transitions from them begin too low, in a true metal by some tenths of an eV. r²SCAN misplaces the f levels of La, so the transitions from or to them are unreliable.", "The lowest plasmon is taken as the first energy at which ε₁ rises through zero with an ε₂ under 2, or under 5 if that zero is sharp. The strongest peak of energy loss can lie far higher. Over 8 eV ε₁ often grazes zero, so the plasmon can be many eV wide, and another zero could have counted. Its energy hasn't been tested against measurement."], "values": {"unscreened_plasma_energy_of_free_electrons_eV": 4.33, "least_unscreened_plasma_energy_over_polarisations_eV": 3.36, "polarisation_of_plasmon_and_onset": "across c", "lowest_plasmon_eV": 14.64, "interband_onset_eV": null, "reflectance_percent": {"450 nm": 47, "550 nm": 50, "633 nm": 52, "650 nm": 52}, "permittivity_at_633_nm": {"ε1": -1.3, "ε2": 15}, "interband_ε2": {"0.5 eV": 61, "0.75 eV": 33, "1 eV": 24, "1.25 eV": 22, "1.5 eV": 17, "2 eV": 15, "3 eV": 11, "5 eV": 8.6}, "plasmonic_quality_−ε1/ε2_at_633_nm": 0.08, "colour_CIELAB": {"L*": 76, "a*": 0, "b*": 2, "C*": 2}, "sunlight_absorbed_by_an_opaque_piece_percent": 42, "daylight_through_a_10_nm_film_percent": 29, "width_of_hyperbolic_range_eV": 0.0, "absorption_of_a_small_sphere_in_water_um2_per_um3": {"400 to 700 nm": 18, "700 to 1350 nm": 7.1}, "mean_interband_ε2_from_800_to_2500_nm": 28}, "structure": {"cell": {"a": 4.25, "c": 9.896}, "sites": [["La", "2g", 0, 0.5, 0.2441], ["Ni", "1a", 0, 0, 0], ["Cu", "1b", 0.5, 0.5, 0], ["Cu", "2g", 0, 0.5, 0.6291], ["Ge", "1c", 0.5, 0.5, 0.5], ["Ge", "1d", 0, 0, 0.5], ["Ge", "2g", 0, 0.5, 0.8785]], "relaxed_in": "r²SCAN", "starting_structure": "a calculated one from the Alexandria database"}, "ground_state": {"method": "r²SCAN", "program": "dft", "energy_above_hull_meV_per_atom": 50, "magnetic_order": "none"}, "notes_on_the_results": {"notes": ["The free electrons' plasma energy is 4.33 eV (4.7 across c and 3.4 along c). The plasmon is given for light polarised across c, where the crystal conducts best. That polarisation's ε₁ first rises through zero at 3.40 eV, but with an ε₂ of 9.8 that is too damped to count as a plasmon. The lowest zero that is sharp, or has little loss, is the plasmon at 14.64 eV.", "For light polarised across c, the ε₂ of the transitions between bands is already over 1 at 0.3 eV, the lowest energy that is looked at, so no onset is given. A clear window, in which it stays under 1 just above the plasmon, is looked for only where the plasmon lies under 5 eV.", "At 633 nm, by axis, ε is −4.6 + 17i across c and 5.4 + 13i along c. Depending on the polarisation, it reflects 57% across c and 42% along c, a contrast of 15 points.", "The absorption of a small sphere of it in water has no strong, clear peak between 0.5 and 5 eV, but rises to 61 μm² per μm³ by 5 eV. The sphere's plasmon needs ε₁ near −3.5 and a small ε₂.", "From 1.59 eV to 3.40 eV, ε₁ is negative for one polarisation and positive for another, and that is the widest of several such stretches. But to count as hyperbolic it has to be larger in size than ε₂ in both, and no such range is 0.05 eV wide. Within that stretch it comes nearest at 1.76 eV, where ε is −6.4 + 20i across c and 3.9 + 11i along c."]}, "run_times": {"this_property": ["r²SCAN single point with independent-particle optics (10 atoms, 294 k-points, 147-point k-mesh for the optics, 160 bands, k·p interpolation between the k-points): 2.0 min on 4 vCPUs (AMD EPYC)."]}}